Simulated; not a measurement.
{"formula": "Ag2GaAlSe4", "space_group": "I-4", "property": "lattice thermal conductivity", "of": {"temperature_K": 300}, "method": {"name": "the phonons' Boltzmann equation with three-phonon, four-phonon and isotope scattering, and wave-like tunnelling between branches, on forces from r²SCAN+rVV10", "program": "The DFT code, phono3py 4.13 and FourPhonon 1.3, with our own scripts for the force constants", "known_error": "In our test of r²SCAN near 300 K on 7 crystals with such strongly damped phonons, it was typically a factor of 1.4 from the measured value, and mostly too low."}, "notes": ["Ga and Al are ordered here on sites with like surroundings, over which a real sample may mix them at random. The conductivity is the ordered model's. Scattering by disorder is left out, so the disordered alloy's may be several times lower, above all where it mixes unlike masses.", "The conductivity is a mean over directions, for the perfect lattice as it is at 0 K, whether or not that survives to this temperature.", "The force constants were fitted to the forces in 178 randomly displaced supercells, with Born charges found by perturbation theory with r²SCAN.", "The strongest bonds set the cubic forces' share, which says little of a loosely held atom.", "The carriers' medians are weighted by the heat that each mode carries, and that of the free path needn't be the product of the other two. These medians follow whichever modes still carry the heat, so more scattering can raise them.", "Branches are counted from the lowest at each wavevector.", "The phonons' mesh has 1,210 wavevectors, and a listed mode's share of the heat is that of all its equivalent wavevectors together. The modes nearest Γ also stand for the longer waves that the mesh misses, so their shares, and those of the lowest frequencies, depend on the mesh. The four-phonon rates are sampled at random, so the lifetime and share of a mode that is scattered mostly that way can be far off.", "Tunnelling between branches is in the conductivity, and is left out of the shares of the heat and of the medians.", "The grains' walls are taken to scatter every phonon. The values by axis within one grain have the bulk crystal's tunnelling.", "An element's sites are numbered in the order in which the structure lists them.", "Wavevectors q are in the reciprocal axes of the conventional cell.", "The remaining notes are on the crystal's structure and ground state.", "r²SCAN+rVV10 puts Cu's and Ag's filled d levels too high, so such a compound's gap is typically 0.6 to 1.1 eV too narrow, and can close."], "caution": "Some of these results are doubtful; see the notes after them.", "values": {"conductivity_W_per_m_K": 0.64, "conductivity_by_axis_W_per_m_K": {"a": 0.69, "b": 0.69, "c": 0.56}, "isotopically_pure_conductivity_W_per_m_K": 0.65, "conductivity_in_100_nm_grains_W_per_m_K": 0.59, "conductivity_by_axis_within_one_100_nm_grain_W_per_m_K": {"a": 0.62, "b": 0.62, "c": 0.52}, "frequency_below_which_heat_is_carried_in_100_nm_grains_cm-1": {"50%": 39, "90%": 135}, "percent_of_heat_by_the_lowest_three_branches_in_100_nm_grains": 42, "lattice_thermal_diffusivity_mm2_per_s": 0.4, "isochoric_heat_capacity_MJ_per_m3_K": 1.6, "heat_carriers": {"median_free_path_nm": 4.4, "median_speed_km_per_s": 1.3, "median_lifetime_ps": 3.9, "percent_of_heat_capacity_that_carries_half_the_heat": 2.6}, "frequency_below_which_heat_is_carried_cm-1": {"50%": 37, "90%": 111}, "percent_of_heat_by_frequency_cm-1": {"0 to 20": 22, "20 to 40": 36, "40 to 60": 17, "60 to 80": 5, "80 to 100": 8, "100 to 120": 3, "120 to 140": 2, "140 to 160": 3, "160 to 180": 0, "180 to 200": 1, "over 200": 4}, "percent_of_heat_by_branch": {"1": 15, "2": 17, "3": 13, "4": 9, "5": 16, "6": 4, "7 to 24": 25}, "modes_that_carry_the_most_heat": [{"branch": 2, "at": "q = (1/11, 0, 0)", "equivalent_wavevectors": 4, "frequency_cm-1": 9, "speed_km_per_s": 1.9, "lifetime_ps": 48, "percent_of_heat": 4.0}, {"branch": 3, "at": "q = (1/11, 0, 0)", "equivalent_wavevectors": 4, "frequency_cm-1": 20, "speed_km_per_s": 3.7, "lifetime_ps": 10, "percent_of_heat": 3.2}, {"branch": 1, "at": "q = (1/11, 0, 1/5)", "equivalent_wavevectors": 8, "frequency_cm-1": 11, "speed_km_per_s": 1.3, "lifetime_ps": 37, "percent_of_heat": 3.0}, {"branch": 5, "at": "q = (1/11, 0, 1/5)", "equivalent_wavevectors": 8, "frequency_cm-1": 32, "speed_km_per_s": 2.9, "lifetime_ps": 6.9, "percent_of_heat": 2.6}, {"branch": 5, "at": "q = (1/11, 1/11, 0)", "equivalent_wavevectors": 4, "frequency_cm-1": 29, "speed_km_per_s": 3.6, "lifetime_ps": 9.7, "percent_of_heat": 2.6}, {"branch": 5, "at": "q = (1/11, 1/11, 1/5)", "equivalent_wavevectors": 8, "frequency_cm-1": 39, "speed_km_per_s": 3.0, "lifetime_ps": 5.1, "percent_of_heat": 1.8}, {"branch": 1, "at": "q = (1/11, 1/11, 1/5)", "equivalent_wavevectors": 8, "frequency_cm-1": 13, "speed_km_per_s": 1.5, "lifetime_ps": 18, "percent_of_heat": 1.6}, {"branch": 1, "at": "q = (1/11, 1/11, 0)", "equivalent_wavevectors": 4, "frequency_cm-1": 10, "speed_km_per_s": 1.4, "lifetime_ps": 35, "percent_of_heat": 1.5}], "heat_capacity_weighted_anharmonic_linewidth_percent_of_frequency": 5.1, "cubic_forces_at_classical_thermal_displacements_percent_of_harmonic": 21, "four_phonon_percent_of_heat_carrying_phonons_scattering": 35, "tunnelling_percent_of_conductivity": 20}, "structure": {"cell": {"a": 5.985, "c": 10.886}, "sites": [["Ag", "2a", 0, 0, 0], ["Ag", "2c", 0, 0.5, 0.25], ["Ga", "2b", 0, 0, 0.5], ["Al", "2d", 0, 0.5, 0.75], ["Se", "8g", 0.2163, 0.2509, 0.6259]], "relaxed_in": "r²SCAN+rVV10", "starting_structure": "a calculated one from the Open Quantum Materials Database"}, "ground_state": {"method": "r²SCAN+rVV10", "program": "dft", "energy_above_hull_meV_per_atom": 1, "magnetic_order": "none"}, "notes_on_the_results": {"notes": ["The conductivity would be 69% higher without four-phonon scattering, and 2% lower in the relaxation-time approximation.", "Our own correction for the longest sound waves, which phono3py's mesh samples poorly, gives 7% of the conductivity.", "Tunnelling isn't calculated again for the mean values without four-phonon scattering, with one isotope of each element and in grains, but is held at 0.13 W/(m K).", "By the fitted force constants, the lowest optical mode at Γ is 22 cm⁻¹, moving the atoms mostly perpendicular to c, with 65% of its kinetic energy on Ag (33% on Ag2 and 32% on Ag1) and 32% on Se; and the lowest mode of the waves that double the cell, at the zone-boundary point q = (0, 0, 1), is 24 cm⁻¹, moving the atoms mostly perpendicular to c, with 67% of its kinetic energy on Ag (34% on Ag2 and 33% on Ag1) and 33% on Se. Under 40 cm⁻¹ the fit can be off by tens of cm⁻¹, and can hide a weak instability.", "At 300 K its phonons are strongly damped. Heat then also shifts their frequencies, which is left out, and can change the value by a third or more.", "A separate calculation of its harmonic spectrum, by frozen waves, found no imaginary mode at its own wavevectors."]}, "run_times": {"this_property": ["Drawing of randomly displaced supercells: 1 s on 4 vCPUs (AMD EPYC).", "r²SCAN+rVV10 single point, 144 runs: from 7 s (40 atoms, 6 k-points) to 26 s (40 atoms, 16 k-points) on 16 vCPUs (AMD EPYC), summing to 33 min.", "r²SCAN+rVV10 single point, 38 runs (24 atoms): from 17 s (9 k-points) to 29 s (12 k-points) on 4 vCPUs (AMD EPYC), summing to 15 min.", "r²SCAN DFPT permittivity and Born charges with their ground state (8 atoms, 128 k-points, further k-points of its own for the field's response): 2.1 min on 4 vCPUs (Intel Xeon 6975P-C).", "phono3py and FourPhonon, phonon Boltzmann transport with three-phonon scattering and randomly sampled four-phonon processes, after a fit of force constants to given forces (8 atoms, 1,210 three-phonon q-points): 3.5 min on 16 vCPUs (AMD EPYC).", "Together these used 11 vCPU-hours."]}}